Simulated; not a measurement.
{"formula": "LiBa2Ag3Sb4", "space_group": "P-4m2", "property": "electric field gradients and quadrupole couplings", "method": {"name": "r²SCAN+rVV10", "program": "dft", "known_error": "In our tests on 74 crystals, 83 quadrupole couplings of various elements lay typically 10% from the measured ones, and within 25% four times in five, though small ones can be far off."}, "notes": ["The gradients are for atoms at rest. Vzz is the tensor's principal value of largest size. A coupling is the size of eQVzz/h, for the isotope's tabulated quadrupole moment Q (Stone, IAEA, INDC(NDS)-0833, 2021). A site's number counts its element's sites in the structure's order.", "Spin–orbit coupling is left out, which can move the gradients at and beside Sb. In our tests it moved some heavy elements' by next to nothing, and Bi's in Bi₂Se₃ by over half."], "caution": "Some of these results are doubtful; see the notes after them.", "values": {"sites": {"Li": {"Vzz_1e21_V_per_m2": -0.03}, "Ba": {"Vzz_1e21_V_per_m2": 4.46, "asymmetry": 0.1, "isotope": "137Ba", "quadrupole_coupling_size_MHz": 25.4, "highest_NQR_line_MHz": 12.7}, "Ag1": {"Vzz_1e21_V_per_m2": 0.29, "asymmetry": 0.0}, "Ag2": {"Vzz_1e21_V_per_m2": -7.01, "asymmetry": 0.06}, "Sb1": {"Vzz_1e21_V_per_m2": -30.8, "asymmetry": 0.0, "Vzz_axis": "along c", "isotope": "121Sb", "quadrupole_coupling_size_MHz": 404, "highest_NQR_line_MHz": 121}, "Sb2": {"Vzz_1e21_V_per_m2": -30.9, "asymmetry": 0.0, "Vzz_axis": "along c", "isotope": "121Sb", "quadrupole_coupling_size_MHz": 406, "highest_NQR_line_MHz": 122}, "Sb3": {"Vzz_1e21_V_per_m2": -13.4, "asymmetry": 0.03, "Vzz_axis": "at right angles to c", "isotope": "121Sb", "quadrupole_coupling_size_MHz": 177, "highest_NQR_line_MHz": 53.0}}}, "structure": {"cell": {"a": 4.773, "c": 11.726}, "sites": [["Li", "1a", 0, 0, 0], ["Ba", "2g", 0, 0.5, 0.2414], ["Ag", "1b", 0.5, 0.5, 0], ["Ag", "2g", 0, 0.5, 0.6366], ["Sb", "1c", 0.5, 0.5, 0.5], ["Sb", "1d", 0, 0, 0.5], ["Sb", "2g", 0, 0.5, 0.8693]], "relaxed_in": "r²SCAN+rVV10", "starting_structure": "a calculated one from the Alexandria database"}, "ground_state": {"method": "r²SCAN+rVV10", "program": "dft", "energy_above_hull_meV_per_atom": 5, "magnetic_order": "none"}, "notes_on_the_results": {"notes": ["By Löwdin's projections, Sb1's p orbital along the axis of Vzz holds 1.40 electrons, and the two across it 1.08 each on average; Sb2's p orbital along the axis of Vzz holds 1.40 electrons, and the two across it 1.08 each on average; Sb3's p orbital along the axis of Vzz holds 1.45 electrons, and the two across it 1.34 each on average. These counts move charge from anions to cations, so they compare only between sites with like neighbours, and to about 0.03 electron. In our tests such counts followed large changes of a gradient, but not always those of about 10%.", "At Li, Ba, Ag1 and Ag2, a coarser mesh of k-points may change the gradient by up to a quarter, or by 0.04 × 10²¹ V/m² where it is small.", "At Li the asymmetry comes out as 0.00, and 7Li's coupling and highest NQR line as 0.025 and 0.012 MHz. Only Vzz is given as a value, and it shows only that the gradient is near zero, since in a metal so small a one may be mostly the k-mesh's noise."]}, "run_times": {"this_property": ["r²SCAN+rVV10 single point with electric field gradients, 2 runs (10 atoms): 29 s (726 k-points) and 45 s (1,440 k-points) on 16 vCPUs (Intel Xeon).", "r²SCAN+rVV10 single point (10 atoms, 384 k-points): 52 s on 4 vCPUs (Intel Xeon).", "Together these used 23 vCPU-minutes."]}}